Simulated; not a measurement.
{"formula": "YMg5Rh6", "space_group": "Cmmm", "property": "optical response and colour of a metal", "method": {"name": "r²SCAN", "program": "dft", "known_error": "In our tests on 21 metals, its reflectance near 633 nm missed the measured one by 4 percentage points in the median, but by 19 to 28 in copper, TiN and AuAl₂, and in an earlier test by 38 in VN."}, "notes": ["The spectrum is that of independent particles, without local fields or spin–orbit coupling. The free electrons' damping isn't calculated, but taken as 0.1 eV. The transitions between bands are smeared by 0.1 eV, and their lifetimes, which would smooth peaks and dips, are left out.", "A reflectance is a flat surface's at normal incidence, and the colour is that of its mirror reflection in daylight. They and ε are means over polarisations. The film is free-standing and has that mean ε, and the sunlight is AM1.5G. The sphere is far smaller than the wavelength, and a value for a range is a mean over photon energy.", "The lowest plasmon is taken as the first energy at which ε₁ rises through zero with an ε₂ under 2, or under 5 if that zero is sharp. The strongest peak of energy loss can lie far higher. Over 8 eV ε₁ often grazes zero, so the plasmon can be many eV wide, and another zero could have counted. Its energy hasn't been tested against measurement."], "structure": {"cell": {"a": 4.447, "b": 13.326, "c": 6.322}, "sites": [["Y", "2a", 0, 0, 0], ["Mg", "2d", 0, 0, 0.5], ["Mg", "4i", 0, 0.3294, 0], ["Mg", "4j", 0, 0.3334, 0.5], ["Rh", "4l", 0, 0.5, 0.2623], ["Rh", "8n", 0, 0.1698, 0.2569]], "relaxed_in": "r²SCAN", "starting_structure": "a calculated one from the Alexandria database"}, "values": {"unscreened_plasma_energy_of_free_electrons_eV": 5.44, "least_unscreened_plasma_energy_over_polarisations_eV": 5.23, "polarisation_of_plasmon_and_onset": "none, as they are those of the mean ε", "lowest_plasmon_eV": 14.44, "interband_onset_eV": null, "reflectance_percent": {"450 nm": 51, "550 nm": 56, "633 nm": 58, "650 nm": 58}, "permittivity_at_633_nm": {"ε1": -5.7, "ε2": 15}, "interband_ε2": {"0.5 eV": 69, "0.75 eV": 41, "1 eV": 24, "1.25 eV": 14, "1.5 eV": 13, "2 eV": 15, "3 eV": 8.3, "5 eV": 6.7}, "plasmonic_quality_−ε1/ε2_at_633_nm": 0.37, "colour_CIELAB": {"L*": 80, "a*": 0, "b*": 5, "C*": 5}, "sunlight_absorbed_by_an_opaque_piece_percent": 35, "daylight_through_a_10_nm_film_percent": 31, "width_of_hyperbolic_range_eV": 0.0, "absorption_of_a_small_sphere_in_water_um2_per_um3": {"400 to 700 nm": 23, "700 to 1350 nm": 6.4}, "mean_interband_ε2_from_800_to_2500_nm": 29}, "ground_state": {"method": "r²SCAN", "program": "dft", "energy_above_hull_meV_per_atom": 1, "magnetic_order": "none"}, "notes_on_the_results": {"notes": ["The free electrons' plasma energy is 5.44 eV (5.6 along a, 5.2 along b and 5.4 along c). The mean ε₁ first rises through zero at 7.91 eV, but with an ε₂ of 2.8 that is too damped to count as a plasmon. With such a loss a zero counts only if its width is under a fifth of its energy, and this one's width is 4.24 eV. The lowest zero that is sharp, or has little loss, is the plasmon at 14.44 eV.", "The mean ε₂ of the transitions between bands is already over 1 at 0.3 eV, the lowest energy that is looked at, so no onset is given. A clear window, in which it stays under 1 just above the plasmon, is looked for only where the plasmon lies under 5 eV.", "The absorption of a small sphere of it in water has no strong, clear peak between 0.5 and 5 eV, but rises to 69 μm² per μm³ by 5 eV. The sphere's plasmon needs ε₁ near −3.5 and a small ε₂.", "From 7.40 eV to 7.98 eV, ε₁ is negative for one polarisation and positive for another, and that is the widest of several such stretches. But to count as hyperbolic it has to be larger in size than ε₂ in both, and no such range is 0.05 eV wide. Within that stretch it comes nearest at 7.56 eV, where ε is 0.32 + 2.9i along a, 0.07 + 3.3i along b and −0.45 + 2.9i along c."]}, "run_times": {"this_property": ["r²SCAN single point with independent-particle optics (12 atoms, 320 k-points, 80-point k-mesh for the optics, 176 bands, k·p interpolation between the k-points): 1.8 min on 4 vCPUs (AMD EPYC)."]}}